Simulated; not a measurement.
{"material": "amorphous B₅₉C₄₁ at 1.864 g/cm³", "family": "covalent amorphous films", "design": {"base": "B", "second": "C", "second_percent": 41, "third": null, "third_percent": 0, "fourth": null, "fourth_percent": 0, "packing": 66}, "nominal_atomic_percent": {"B": 59.0, "C": 41.0}, "method": "Learned potentials (NEPs) cooled 6 melts of about 100 atoms (starting temperature 2800 to 3200 K) at 6 to 28 K/ps, at the design's density. Of several coolings of each, the amorphous one of lowest energy was annealed by the learned potential PET-MAD. The amorphous ones were 6 from NEP89. r²SCAN+rVV10 then relaxed each glass's atoms at 0 K. Springs hindered gas molecules from forming while it was hot, and where there is Si they also hinder any O from bonding to C or H. The density is an input. So fast a quench leaves far more dangling bonds than a real film has, and the composition may really crystallise or unmix. VASP then calculated the cells in r²SCAN+rVV10 at one k-point, without spin. A cell counts as relaxed if no force is over 0.15 eV/Å. A learned potential proposes how the ions follow a strain or a field, and directions in which it slides are pinned. That can leave one cell's modulus a fifth too high. The moduli are Voigt's averages, an upper bound. Neighbours are counted within 0.4 Å of the sum of their covalent radii but not across four-membered rings, and their means are over the atoms other than hydrogen. The mean bond length averages each kind of bond's median, and leaves out bonds to hydrogen. The formation energy is from the elements' crystals and molecules, whose runs had their own cutoff and k-meshes, with no correction. The electrons' responses are plain r²SCAN's. The spectrum is of independent electrons on a finer mesh, with the empty bands raised by HSE06's shift. The index is at 633 nm, from ε∞ in a finite field, with that spectrum's dispersion. A defect's absorption can pull a cell's index below √ε∞.", "check_against_measurements": {"summary": "Against measurements on deposited films, at their measured densities, this method's mean error, and its root-mean-square error in a change, were: Young's modulus 15% high and 31% (9 cases, and 4 with no value); index 31% high and 76% (10 cases, and 7 with no value); dielectric constant κ 4% low and 23% (13 cases, and 1 with no value). Over amorphous materials of all sorts, they were 1% high and 2% for 50 bond lengths, and 1% high and 13% for 53 coordination numbers. The index did no better than predicting no change. No formation energy or thermal conductivity was compared.", "properties": {"Young's modulus": {"bar": "missed, with an error in a change of 31%, against a bar of 22% and 143% for predicting no change", "least_change_taken_as_resolved": "37%"}, "dielectric constant κ": {"bar": "missed, with an error in a change of 23%, against a bar of 15% and 40% for predicting no change", "least_change_taken_as_resolved": "27%"}, "mean bond length": {"bar": "missed, with an error in a change of 2.7% among films, against a bar of 2% and 22% for predicting no change", "least_change_taken_as_resolved": "4%"}, "mean coordination number": {"bar": "missed, with an error in a change of 13% (15% among films), against a bar of 10% and 69% for predicting no change", "least_change_taken_as_resolved": "17%"}}, "failed": {"refractive index": "an error in a change of 76%, against a bar of 3.5% and 18% for predicting no change"}}, "density_g_per_cm3": {"mean": 1.864, "standard_error": 0.0, "cells": 5}, "youngs_modulus_gpa": {"mean": 187.525, "standard_error": 5.512, "cells": 5}, "mean_coordination": {"mean": 3.932, "standard_error": 0.048, "cells": 5}, "mean_bond_length_angstrom": {"mean": 1.644, "standard_error": 0.006, "cells": 5}, "formation_energy_ev_per_atom": {"mean": 0.385, "standard_error": 0.009, "cells": 5}, "pressure_gpa": {"mean": -4.342, "standard_error": 1.072, "cells": 5}, "reuss_lower_bound_on_youngs_modulus_gpa": 177.858, "neighbours": {"B": {"B": {"number": 2.014, "median_distance_angstrom": 1.814}, "C": {"number": 2.098, "median_distance_angstrom": 1.586}}, "C": {"B": {"number": 3.015, "median_distance_angstrom": 1.586}, "C": {"number": 0.66, "median_distance_angstrom": 1.438}}}, "notes_on_the_results": {"remarks": ["At this density 1 of the 6 melts ended with a large hole, or with no network that runs through the cell in all three directions, and is left out.", "Cell 1 gave no response to a field. Its ε∞ was very uneven or far too large, as a level in the gap can make it, and is left out.", "Cell 2 gave no response to a field. Its ε∞ was very uneven or far too large, as a level in the gap can make it, and is left out.", "Cell 3 gave no response to a field. The electrons didn't reach self-consistency.", "Cell 4 gave no response to a field. Its gap in r²SCAN is under 0.25 eV, which is too narrow for a finite field.", "The cells that count have small voids, as 2% of their volume lies over 2.5 Å from any atom.", "HSE06's highest filled and lowest empty levels at Γ, which may be a defect's, lie 0.67, 0.77, 0.70, 0.36 eV apart in the cells. It puts the six levels on each side of the gap 0.50 eV further apart, on average, than r²SCAN does."]}, "run_times": ["melt and quenches on learned NEPs in LAMMPS, and an anneal on PET-MAD-S 1.6, 6 runs (98 to 102 atoms): 2,603 to 7,208 s each on 4 vCPUs (AMD EPYC, Intel Xeon).", "r²SCAN+rVV10 relaxation in VASP, 5 runs (98 to 102 atoms): 532 to 1,086 s each on 16 vCPUs (AMD EPYC, Intel Xeon).", "r²SCAN response to a field in VASP, 2 runs (98 to 102 atoms): 1,342 to 1,860 s each on 16 vCPUs (AMD EPYC).", "r²SCAN+rVV10 force constants in VASP, 2 runs (98 to 102 atoms): 346 to 536 s each on 16 vCPUs (AMD EPYC, Intel Xeon).", "r²SCAN+rVV10 elastic constants in VASP, 5 runs (98 to 102 atoms): 703 to 1,711 s each on 16 vCPUs (AMD EPYC).", "HSE06 levels in VASP, 4 runs (98 to 102 atoms): 47 to 105 s each on 16 vCPUs (AMD EPYC, Intel Xeon).", "r²SCAN optical spectrum in VASP, 4 runs (98 to 102 atoms): 178 to 258 s each on 16 vCPUs (AMD EPYC, Intel Xeon).", "r²SCAN response to a field in VASP (again, by damped steps, as the Born charges had missed their sum rule) (102 atoms): 4,901 s on 16 vCPUs (Intel Xeon).", "r²SCAN response to a field in VASP, with no result, 2 runs: 42 to 2,252 s each on 16 vCPUs (AMD EPYC, Intel Xeon)."]}